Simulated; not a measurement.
{"formula": "RbI3", "space_group": "Pnma", "property": "dielectric response", "method": {"name": "r²SCAN perturbation theory for the field, and r²SCAN+rVV10 finite displacements for the vibrations, at 0 K", "program": "dft", "known_error": "In our tests against measurements, in r²SCAN, electronic permittivities of main-group and closed-shell compounds were typically 4% too high (65 crystals), and static ones under 20 were 4% off (85, mostly measured at room temperature)."}, "notes": ["The indices and the reflectance, at normal incidence, hold well below the gap and above the vibrations, and the polarisability is by Clausius and Mossotti's relation. A single permittivity is a mean over directions, and the single index and the reflectance follow from the mean electronic permittivity. The principal indices are listed lowest first, and the birefringence is their spread.", "Tensors have x along a and y in the plane of a and b, and a Born tensor is that of the atom at its site's listed position, with a row for each direction of the field. An element's sites are numbered in the structure's order.", "The listed frequencies are harmonic, at Γ and transverse, with each degenerate set given once. Stability away from Γ wasn't calculated.", "The values leave out spin–orbit coupling.", "The remaining notes are on the crystal's structure and ground state.", "The gap of a halide in r²SCAN+rVV10 is typically 25 to 35% too narrow, by our tests.", "With spin–orbit coupling a gap in r²SCAN+rVV10 is usually too narrow, so it needn't be nearer the real one than the gap without."], "values": {"static_permittivity": 8.09, "electronic_permittivity": 4.52, "ionic_permittivity": 3.56, "refractive_index": 2.13, "principal_refractive_indices": [1.753, 2.19, 2.387], "birefringence": 0.634, "reflectance_below_the_gap": 0.13, "electronic_polarisability_Å3_per_formula_unit": 22.1, "static_permittivity_tensor": [[10.8, 0, 0], [0, 4.93, 0], [0, 0, 8.57]], "electronic_permittivity_tensor": [[5.7, 0, 0], [0, 3.07, 0], [0, 0, 4.8]], "born_charges_e": [{"site": "Rb", "mean": 1.31, "tensor": [[1.32, 0, -0.64], [0, 1.31, 0], [0.33, 0, 1.29]]}, {"site": "I1", "mean": 0.77, "tensor": [[1.48, 0, -2.22], [0, -0.36, 0], [-2.25, 0, 1.18]]}, {"site": "I2", "mean": -1.28, "tensor": [[-1.89, 0, 0.74], [0, -0.53, 0], [0.95, 0, -1.42]]}, {"site": "I3", "mean": -0.79, "tensor": [[-0.9, 0, -0.37], [0, -0.42, 0], [-0.33, 0, -1.06]]}], "infrared_active_frequencies_cm-1": [31, 42, 46, 51, 53, 57, 63, 66, 69, 71, 77, 83, 89, 107, 108, 147, 155], "permittivity_that_each_adds": [0.04, 0.04, 0.25, 0.09, 0.54, 1.03, 0.04, 0.13, 0.02, 0.34, 0.02, 0.14, 0.1, 0.19, 0.15, 0.22, 0.21], "other_optical_frequencies_cm-1": [29, 30, 31, 33, 36, 37, 37, 39, 45, 46, 47, 59, 59, 65, 67, 68, 71, 73, 73, 76, 76, 76, 84, 88, 104, 108, 142, 152], "highest_polar_longitudinal_frequency_cm-1": 165}, "structure": {"cell": {"a": 10.742, "b": 6.556, "c": 9.73}, "sites": [["Rb", "4c", 0.1695, 0.25, 0.0272], ["I", "4c", 0.1253, 0.25, 0.5443], ["I", "4c", 0.3428, 0.25, 0.3468], ["I", "4c", 0.4228, 0.25, 0.7625]], "relaxed_in": "r²SCAN+rVV10", "starting_structure": "a calculated one from the Materials Project"}, "ground_state": {"method": "r²SCAN+rVV10", "program": "dft", "energy_above_hull_meV_per_atom": 0, "magnetic_order": "none"}, "notes_on_the_results": {"notes": ["Of the 3.56 that the ions add to the mean permittivity, 1.03 comes from the vibration at 57 cm⁻¹ (kinetic energy 54% Rb and 46% I), 0.54 from that at 53 cm⁻¹ (72% I and 28% Rb) and 0.34 from that at 71 cm⁻¹ (57% Rb and 43% I). The lowest vibration that adds 0.1 or more is at 46 cm⁻¹ (77% I and 23% Rb), and adds 0.25. The polar vibrations' mean frequency, weighted by what each adds and taken over inverse squares, is 64 cm⁻¹. That leaves out those under 46 cm⁻¹, which together add only 0.07.", "The lowest optical vibration's kinetic energy is 59% I and 41% Rb, and the highest one's 98% I.", "The structure's symmetry forbids piezoelectricity."]}, "run_times": {"this_property": ["r²SCAN+rVV10 finite-difference Γ-point phonons with their ground state (16 atoms, 24 k-points): 3.1 min on 16 vCPUs (Intel Xeon).", "r²SCAN DFPT permittivity and Born charges with their ground state (16 atoms, 24 k-points, further k-points of its own for the field's response): 27 s on 16 vCPUs (AMD EPYC).", "Together these used 57 vCPU-minutes."]}}